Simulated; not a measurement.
{"formula": "Rb3YF7", "space_group": "Cm", "property": "relaxed structure and formation energy", "method": {"name": "r²SCAN", "program": "dft", "known_error": "On oxides and halides in our tests, it missed measured formation enthalpies by 0.07 eV per atom and volumes by 1% on average. Its competing phases and elements may have used any of our builds. Put on one zero, their energies agreed within 0.13 meV per atom in nine of ten, but about one magnetic run in fifty ended in another state."}, "notes": ["DFT took every step of the relaxation. No distortion of lower symmetry was looked for, except any that an order of spins or orbitals brings, so the crystal may be unstable against one.", "The hull is built from a list of measured and predicted phases of these elements, in the same method. Most of those were relaxed by a learned potential and then loosely by DFT, which in a few left the potential's cell as it was.", "In our tests the cohesive energies of 22 transition metals missed by 0.4 eV per atom on average, and a compound carries its elements' errors in proportion.", "A label such as Rb1 counts that element's sites, in the structure's order.", "The formation energy is relative to bcc Rb, hcp Y (ferromagnetic in r²SCAN, unlike the real metal; the moments lower that metal by about 40 meV per Y atom) and F₂ molecules.", "Our list of phases has no other structure of this formula, so none was compared.", "Where the moments lie on non-metals, the gap in r²SCAN can be far narrower than a hybrid functional's.", "r²SCAN can choose the wrong magnetic order, or give one to a crystal that really has none."], "caution": "Some of these results are doubtful; see the notes after them.", "values": {"formation_energy_eV_per_atom": -3.24, "energy_above_hull_meV_per_atom": 41, "cohesive_energy_eV_per_atom": 4.38, "band_gap_eV": 1.37, "gap_is_direct": true, "least_direct_gap_eV": 1.37, "density_g_per_cm3": 3.62, "volume_Å3_per_atom": 19.93, "magnetic_order": "ferromagnetic", "kind_of_order_is_decided_in_this_method": false, "net_moment_μB_per_formula_unit": 1.0, "dimensions_of_bonding": 3, "is_polar": true, "nearest_neighbours_Å": {"F–F": 1.94, "Y–F": 2.16, "Rb–F": 2.74}, "neighbours": {"Rb1": "7 F at 2.74 to 2.99 Å", "Rb2": "8 F at 2.80 to 3.40 Å [3 more F at 4.04 to 4.15 Å]", "Y": "7 F at 2.16 to 2.38 Å [distorted YF₇ pentagonal bipyramid]", "F1, F2 and F3": "1 Y at 2.16 to 2.17 Å and 3 Rb at 2.74 to 2.90 Å", "F4": "1 F at 1.94 Å, 1 Y at 2.38 Å and 3 Rb (1 at 2.80, 1 at 2.87 and 1 at 2.99 Å)", "F5": "1 Y at 2.19 Å and 4 Rb at 2.78 to 3.40 Å"}, "shortest_distances_of_other_pairs_Å": {"Rb–Y": 3.95, "Rb–Rb": 3.97}, "lowest_mixture_of_other_formulas": [{"formula": "Rb2YF5", "space_group": "Pnma", "share_of_atoms": 0.727, "formation_energy_eV_per_atom": -3.746, "structure_is_by_analogy": true}, {"formula": "RbF2", "space_group": "I4/mmm", "share_of_atoms": 0.273, "formation_energy_eV_per_atom": -2.038, "structure_is_from": "Alexandria"}], "energy_above_that_mixture_meV_per_atom": 41}, "structure": {"cell": {"a": 9.327, "b": 9.822, "c": 6.377, "beta": 131.37}, "sites": [["Rb", "2a", 0, 0, 0], ["Rb", "4b", 0.0399, 0.2641, 0.5366], ["Y", "2a", 0.4777, 0, 0.9791], ["F", "2a", 0.1935, 0, 0.5693], ["F", "2a", 0.3608, 0, 0.1805], ["F", "2a", 0.6479, 0, 0.8609], ["F", "4b", 0.246, 0.4014, 0.409], ["F", "4b", 0.4421, 0.2209, 0.9204]], "relaxed_in": "r²SCAN", "before_relaxation": {"source": "a calculated one from the Alexandria database", "space_group": "Cm", "cell": {"a": 9.265, "b": 9.443, "c": 6.92, "beta": 127.93}, "sites": [["Rb", "2a", 0, 0, 0], ["Rb", "4b", 0.0083, 0.2736, 0.4574], ["Y", "2a", 0.4616, 0, 0.9081], ["F", "2a", 0.1909, 0, 0.5256], ["F", "2a", 0.3265, 0, 0.0801], ["F", "2a", 0.6258, 0, 0.7775], ["F", "4b", 0.1653, 0.3531, 0.2174], ["F", "4b", 0.3995, 0.2294, 0.7882]]}}, "notes_on_the_results": {"notes": ["The lowest orders that were compared lie within 1 meV per magnetic atom of each other, so in this method the crystal would order only below about 10 K, if at all, unless other pairs of spins couple more strongly.", "The crystal's relaxation moved far from the starting structure.", "Started from a learned potential's guess instead, DFT relaxes the crystal into another form, which isn't clearly lower.", "The magnetic order is undecided, since the lowest states are too close to rank with confidence.", "The gap depends on the order: in r²SCAN and on the same k-points, another state, with opposed spins and no net moment, has a gap that is 0.07 eV wider.", "The band gap is direct, at the zone-boundary point k = (0, 1, 0). Both edges of the gap belong to the minority spin. Here k is in the reciprocal axes of the conventional cell."]}, "run_times": {"relaxation_and_ground_state": ["The learned potential PET-MAD, first guess at the structure, which DFT may not use (11 atoms): 10 s on 4 vCPUs (AMD EPYC).", "r²SCAN single point, 18 runs: from 8 s (11 atoms, 3×3×3 k-mesh, light settings) to 48 s (11 atoms, 84 k-points, spin-polarised, light settings) on 4 vCPUs (Intel Xeon), summing to 6.4 min.", "r²SCAN single point, 20 runs (spin-polarised): from 6 s (22 atoms, 18 k-points, light settings) to 37 s (11 atoms, 192 k-points) on 16 vCPUs, summing to 5.3 min.", "r²SCAN relaxation, 4 runs (11 atoms, spin-polarised): from 9 s (48 k-points, 2 steps) to 79 s (180 k-points, 12 steps) on 16 vCPUs, summing to 1.9 min.", "r²SCAN single point, 4 runs (spin-polarised, light settings): from 25 s (11 atoms, 3×3×3 k-mesh) to 1.9 min (22 atoms, 16 k-points) on 4 vCPUs (Intel Xeon), summing to 4.0 min.", "r²SCAN single point with band energies, 2 runs (11 atoms, 192 k-points, spin-polarised): 24 s (bands at 5 k-points) and 35 s (bands at 96 k-points) on 16 vCPUs (Intel Xeon).", "Together these used 2.9 vCPU-hours."]}}